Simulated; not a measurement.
{"formula": "BaAgAl", "space_group": "C2/m", "property": "electric field gradients and quadrupole couplings", "method": {"name": "r²SCAN", "program": "dft", "known_error": "In our tests on 74 crystals, 83 quadrupole couplings of various elements lay typically 10% from the measured ones, and within 25% four times in five, though small ones can be far off."}, "notes": ["The gradients are for atoms at rest. Vzz is the tensor's principal value of largest size. A coupling is the size of eQVzz/h, for the isotope's tabulated quadrupole moment Q (Stone, IAEA, INDC(NDS)-0833, 2021)."], "caution": "Some of these results are doubtful; see the notes after them.", "values": {"sites": {"Ba": {"Vzz_1e21_V_per_m2": 8.22, "asymmetry": 0.57, "isotope": "137Ba", "quadrupole_coupling_size_MHz": 46.9, "highest_NQR_line_MHz": 24.7}, "Ag": {"Vzz_1e21_V_per_m2": 11.8, "asymmetry": 0.61}, "Al": {"Vzz_1e21_V_per_m2": 1.87, "asymmetry": 0.23, "Vzz_axis": "along a", "isotope": "27Al", "quadrupole_coupling_size_MHz": 6.63, "highest_NQR_line_MHz": 1.97}}}, "structure": {"cell": {"a": 12.015, "b": 4.563, "c": 7.203, "beta": 117.26}, "sites": [["Ba", "4i", 0.0903, 0, 0.3033], ["Ag", "4i", 0.3821, 0, 0.3029], ["Al", "4i", 0.2457, 0, 0.8921]], "relaxed_in": "r²SCAN", "starting_structure": "a calculated one from the Alexandria database"}, "ground_state": {"method": "r²SCAN", "program": "dft", "energy_above_hull_meV_per_atom": 47, "magnetic_order": "none"}, "notes_on_the_results": {"notes": ["By Löwdin's projections, Al's p orbital along the axis of Vzz holds 0.78 electrons, and the two across it 0.84 each on average. These counts move charge from anions to cations, so they compare only between sites with like neighbours, and to about 0.03 electron. In our tests an imbalance of under 0.2 electron followed the gradient poorly.", "At Ba and Ag, a coarser mesh of k-points may change the gradient by up to a quarter, or by 0.04 × 10²¹ V/m² where it is small."]}, "run_times": {"this_property": ["r²SCAN single point with electric field gradients, 2 runs (6 atoms): 12 s (1,152 k-points) and 16 s (2,400 k-points) on 16 vCPUs (AMD EPYC).", "r²SCAN single point (6 atoms, 525 k-points): 27 s on 4 vCPUs (AMD EPYC).", "Together these used 9.3 vCPU-minutes."]}}